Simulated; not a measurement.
{"material": "amorphous Nb₂Zr₂O₉ on monolayer WSe₂", "family": "amorphous insulators on monolayer channels", "design": {"channel": "WSe2", "host": "Zr", "guest": "Nb", "share": 0.5, "nitrogen": 0}, "what": "one periodic stack of amorphous Nb₂Zr₂O₉ and monolayer WSe₂, with two interfaces", "formula": "Nb18W12Zr18H8O85Se24", "method": "A stack is periodic, with one perfect trigonal prismatic sheet of 12 formula units between the two faces of a film of the insulator. The film was melted and quenched alone by the learned potential PET-MAD, with every mass set to 25 u, and four hydrogens on each face, which extra anions balance (two H₂O in an oxide). Restraints kept it within 21 Å, the anions apart, and each hydrogen on an anion near its face. That potential, with D3's dispersion, laid the sheet on the film and set the stack's height. Then r²SCAN+rVV10 relaxed its atoms for up to about eight steps at Γ, and r²SCAN at one other k-point lined up the sheet and the film's middle by the potentials at their atoms. The insulator's edges are medians over 6 cells of the glass alone, which PET-MAD quenched and r²SCAN relaxed. They are from PBE0 with 1/ε∞ of exact exchange, in one snapshot of PET-MAD's zero-point and 300 K vibrations. The sheet is cut from the 2H crystal, as r²SCAN+rVV10 relaxes that. Its edges are the free sheet's in HSE06, each moved as spin–orbit coupling moves r²SCAN's. The code is our DFT code, but for the crystal, the spin–orbit shifts and the glass's ε∞, which are VASP's.", "check_against_measurements": {"summary": "This method failed its check, against 20 barriers for holes by photoemission on MoS₂ and WS₂ of one or more layers. A change of insulator was 1.31 eV off (root mean square), where 0.5 was allowed and predicting no change gives 1.28. The values were 1.0 eV off, and the worst, one each of TiO₂ and ZnO, 2.5 eV. Three changes of channel on silica were 0.95 eV off, against 0.57. Six conduction edges by internal photoemission were from 0.4 eV too low to 1.4 eV too high. These figures are from before hydrogen was tethered to the anions in the melt. The channel's gap, which the barrier for electrons subtracts, is unchecked, as are the density, the permittivity and the bonds.", "properties": {}}, "caveats": ["The barriers rest on the dipoles of the film's faces, which the potential and the assumed amount of hydrogen set, and the standard errors leave that out. The potential feels no long-range field, and nothing keeps a film unpolarised. So a stack's barriers are for the film's middle, between faces whose own can differ by 2 eV. An insulator that is grown on a sheet may meet it quite differently, and its screening of the sheet's gap isn't included.", "A stack has a gap if r²SCAN gives it over 0.3 eV at its one k-point. The others are averaged in, and the mean is unsound if they are the majority.", "By our own rule, a cell is partly crystallised if its cations' strongest Bragg peak is over half a perfect crystal's. Glassy ones have 0.15 to 0.4 of it, and some lie between.", "The hybrid's gaps of these glasses can miss those of real films by about 2 eV either way. Silica's is 9.9 eV against a measured 8.9 (Afanas'ev and Stesmans, 2000).", "The quick quench leaves defects in some films, such as molecules of water, or silicon with under four anions."], "this_stack": {"electron_barrier_ev": 0.214, "hole_barrier_ev": 3.367, "r2scan_gap_at_one_k_point_ev": 1.625}, "mean_of_all_stacks": {"electron_barrier_ev": 0.132, "hole_barrier_ev": 3.449, "percent_with_a_gap": 100.0}, "partly_crystallised": false, "strongest_bragg_peak_of_the_cations": 0.286, "closest_pair_across_without_hydrogen": {"atoms": "Se–O", "angstrom": 3.07}, "hydrogens_on_no_anion": 0, "oxygens_with_two_or_more_hydrogens": 1, "quench_ps": 14.1, "structure_from_learned_potential": {"lattice_angstrom": [[11.424, 0.0, 0.0], [-5.712, 9.894, 0.0], [0.0, 0.0, 25.91]], "sites_fractional": [["W", 0.1709, 0.6927, 0.0631], ["Se", 0.8379, 0.3599, 0.9984], ["Se", 0.8372, 0.3602, 0.1274], ["W", 0.3376, 0.0276, 0.0632], ["Se", 0.005, 0.6933, 0.9985], ["Se", 0.0046, 0.6931, 0.127], ["W", 0.1698, 0.1922, 0.0637], ["Se", 0.8379, 0.8595, 0.9986], ["Se", 0.8383, 0.8591, 0.1273], ["W", 0.3377, 0.5268, 0.0635], ["Se", 0.0036, 0.193, 0.9998], ["Se", 0.0037, 0.1931, 0.1278], ["W", 0.5057, 0.8594, 0.0632], ["Se", 0.171, 0.5259, 0.9992], ["Se", 0.1707, 0.5267, 0.1275], ["W", 0.5046, 0.3611, 0.0636], ["Se", 0.1712, 0.0274, 0.9988], ["Se", 0.1707, 0.0257, 0.1275], ["W", 0.6714, 0.6932, 0.063], ["Se", 0.336, 0.3593, 0.9999], ["Se", 0.3371, 0.3598, 0.1278], ["W", 0.8384, 0.0259, 0.0633], ["Se", 0.5043, 0.6925, 0.999], ["Se", 0.505, 0.6933, 0.1275], ["W", 0.6719, 0.1944, 0.0629], ["Se", 0.3397, 0.8611, 0.9998], ["Se", 0.3384, 0.8602, 0.1271], ["W", 0.8379, 0.5265, 0.0628], ["Se", 0.5045, 0.1957, 0.9998], ["Se", 0.5049, 0.1936, 0.1274], ["W", 0.0048, 0.8599, 0.0628], ["Se", 0.6707, 0.5265, 0.9989], ["Se", 0.6721, 0.5271, 0.1275], ["W", 0.0035, 0.3597, 0.0634], ["Se", 0.6719, 0.0266, 0.999], ["Se", 0.672, 0.0272, 0.1265], ["Zr", 0.3102, 0.8853, 0.7573], ["O", 0.7681, 0.004, 0.6541], ["Zr", 0.9282, 0.4609, 0.6219], ["Zr", 0.436, 0.1105, 0.5442], ["O", 0.8868, 0.9979, 0.5761], ["O", 0.3388, 0.2207, 0.8958], ["O", 0.2686, 0.3706, 0.7054], ["O", 0.9019, 0.19, 0.5076], ["O", 0.0321, 0.937, 0.6561], ["Zr", 0.0824, 0.3162, 0.7337], ["Nb", 0.5985, 0.9411, 0.3879], ["O", 0.1107, 0.6456, 0.6142], ["O", 0.3575, 0.0002, 0.8227], ["O", 0.9721, 0.9839, 0.7669], ["O", 0.0077, 0.3514, 0.6638], ["Nb", 0.0028, 0.1089, 0.8344], ["O", 0.7179, 0.2545, 0.2763], ["Zr", 0.5922, 0.2296, 0.6849], ["O", 0.7652, 0.3943, 0.6688], ["O", 0.0689, 0.0315, 0.5052], ["O", 0.6029, 0.6816, 0.5653], ["Nb", 0.179, 0.0665, 0.4415], ["Zr", 0.5086, 0.736, 0.5], ["O", 0.0683, 0.4501, 0.5551], ["Zr", 0.4759, 0.1992, 0.8613], ["O", 0.7545, 0.7761, 0.6529], ["O", 0.8974, 0.4007, 0.459], ["Zr", 0.4238, 0.9209, 0.6476], ["O", 0.565, 0.6042, 0.7262], ["O", 0.1587, 0.2486, 0.7956], ["O", 0.1242, 0.6703, 0.3861], ["O", 0.5618, 0.5206, 0.3959], ["Nb", 0.8124, 0.2907, 0.5189], ["O", 0.6876, 0.2403, 0.8193], ["O", 0.9189, 0.2017, 0.787], ["Nb", 0.9241, 0.169, 0.6273], ["O", 0.4167, 0.9, 0.3828], ["O", 0.3245, 0.6063, 0.5442], ["O", 0.8454, 0.6738, 0.8408], ["O", 0.9109, 0.2087, 0.3396], ["O", 0.3598, 0.4244, 0.5945], ["O", 0.3374, 0.8899, 0.5768], ["O", 0.8235, 0.2398, 0.5974], ["Nb", 0.7883, 0.2675, 0.3425], ["O", 0.5027, 0.3164, 0.5338], ["O", 0.2021, 0.4752, 0.8713], ["O", 0.4952, 0.5426, 0.4905], ["O", 0.97, 0.5105, 0.8542], ["O", 0.5231, 0.3586, 0.7036], ["Nb", 0.1471, 0.5687, 0.8332], ["O", 0.9078, 0.6337, 0.6565], ["O", 0.305, 0.0196, 0.4808], ["Nb", 0.9643, 0.5658, 0.422], ["O", 0.7975, 0.8094, 0.3633], ["O", 0.1568, 0.9302, 0.3995], ["O", 0.6643, 0.9142, 0.5274], ["Nb", 0.721, 0.1154, 0.7883], ["O", 0.1062, 0.4859, 0.768], ["Zr", 0.7199, 0.5641, 0.6942], ["O", 0.2326, 0.3474, 0.4924], ["O", 0.7981, 0.0294, 0.8495], ["O", 0.2253, 0.8475, 0.681], ["O", 0.7041, 0.887, 0.7484], ["Zr", 0.5013, 0.7409, 0.7707], ["Nb", 0.4216, 0.4237, 0.7451], ["O", 0.9824, 0.1292, 0.6938], ["O", 0.0103, 0.06, 0.4175], ["O", 0.0945, 0.2109, 0.889], ["O", 0.8732, 0.4498, 0.3618], ["O", 0.5602, 0.7694, 0.4223], ["Zr", 0.8714, 0.0088, 0.4884], ["O", 0.1068, 0.7992, 0.7806], ["O", 0.831, 0.4439, 0.5564], ["O", 0.6295, 0.3852, 0.8808], ["Nb", 0.8493, 0.9213, 0.7065], ["O", 0.6774, 0.9447, 0.3269], ["O", 0.5095, 0.0619, 0.9025], ["O", 0.4372, 0.049, 0.7139], ["O", 0.308, 0.2348, 0.4153], ["O", 0.4217, 0.3193, 0.8038], ["O", 0.4608, 0.5146, 0.8947], ["O", 0.0975, 0.2267, 0.5925], ["O", 0.705, 0.1558, 0.7213], ["O", 0.0137, 0.9522, 0.8554], ["O", 0.6309, 0.1734, 0.5111], ["O", 0.0956, 0.6829, 0.4818], ["Nb", 0.6901, 0.854, 0.5985], ["O", 0.078, 0.8418, 0.5729], ["Zr", 0.8933, 0.0224, 0.3534], ["Zr", 0.0998, 0.0347, 0.5829], ["O", 0.5498, 0.9512, 0.8001], ["O", 0.4185, 0.8029, 0.7154], ["Zr", 0.4248, 0.8901, 0.8672], ["O", 0.3692, 0.7986, 0.4844], ["O", 0.223, 0.7397, 0.8888], ["O", 0.6337, 0.5028, 0.6195], ["O", 0.7439, 0.486, 0.7611], ["O", 0.2929, 0.1205, 0.5856], ["O", 0.651, 0.1432, 0.3837], ["O", 0.5289, 0.8369, 0.62], ["O", 0.0081, 0.0264, 0.2981], ["Zr", 0.7818, 0.47, 0.8326], ["Nb", 0.0665, 0.7913, 0.6412], ["Nb", 0.2056, 0.4045, 0.5532], ["O", 0.8521, 0.7539, 0.7363], ["O", 0.5297, 0.7715, 0.8575], ["Zr", 0.2992, 0.3555, 0.8601], ["Zr", 0.208, 0.6974, 0.5438], ["O", 0.7706, 0.7949, 0.4755], ["O", 0.3037, 0.501, 0.4032], ["Nb", 0.9624, 0.8183, 0.8003], ["Nb", 0.3879, 0.429, 0.4311], ["Nb", 0.5251, 0.4742, 0.5649], ["O", 0.77, 0.0168, 0.4238], ["O", 0.3132, 0.7364, 0.8043], ["O", 0.5311, 0.1189, 0.6191], ["O", 0.5619, 0.0031, 0.2448], ["Nb", 0.716, 0.6932, 0.4155], ["O", 0.8456, 0.6319, 0.425], ["Zr", 0.2586, 0.8336, 0.429], ["O", 0.3852, 0.5344, 0.7928], ["H", 0.0633, 0.9952, 0.2824], ["H", 0.5952, 0.9642, 0.2705], ["H", 0.6555, 0.165, 0.2604], ["H", 0.5945, 0.9903, 0.2121], ["H", 0.1684, 0.7349, 0.918], ["H", 0.5359, 0.4985, 0.8991], ["H", 0.7375, 0.9401, 0.8634], ["H", 0.5057, 0.6845, 0.8744]]}, "structure_after_r2scan": {"lattice_angstrom": [[11.424, 0.0, 0.0], [-5.712, 9.894, 0.0], [0.0, 0.0, 25.91]], "sites_fractional": [["W", 0.16, 0.7204, 0.0635], ["Se", 0.8272, 0.3874, 0.9986], ["Se", 0.8265, 0.3885, 0.128], ["W", 0.327, 0.0556, 0.0632], ["Se", 0.994, 0.7211, 0.9985], ["Se", 0.9933, 0.7207, 0.1276], ["W", 0.1593, 0.2204, 0.0636], ["Se", 0.8278, 0.8887, 0.9985], ["Se", 0.8272, 0.8866, 0.1278], ["W", 0.3265, 0.5544, 0.0633], ["Se", 0.9929, 0.2213, 0.9994], ["Se", 0.9938, 0.2212, 0.1286], ["W", 0.4944, 0.8877, 0.0633], ["Se", 0.159, 0.5528, 0.9991], ["Se", 0.1604, 0.5545, 0.1281], ["W", 0.4934, 0.3882, 0.063], ["Se", 0.1599, 0.0549, 0.9985], ["Se", 0.1601, 0.054, 0.1279], ["W", 0.6605, 0.7214, 0.0628], ["Se", 0.3244, 0.3866, 0.9991], ["Se", 0.3269, 0.3879, 0.1277], ["W", 0.8283, 0.0543, 0.0639], ["Se", 0.493, 0.7211, 0.9984], ["Se", 0.494, 0.7209, 0.1276], ["W", 0.6607, 0.2218, 0.0634], ["Se", 0.3274, 0.8882, 0.9997], ["Se", 0.3271, 0.8882, 0.1276], ["W", 0.8269, 0.5543, 0.063], ["Se", 0.4946, 0.2221, 0.9992], ["Se", 0.4937, 0.222, 0.1278], ["W", 0.9941, 0.8879, 0.0631], ["Se", 0.6605, 0.5548, 0.9984], ["Se", 0.6603, 0.5548, 0.1273], ["W", 0.993, 0.3874, 0.0639], ["Se", 0.6629, 0.055, 0.9995], ["Se", 0.6612, 0.055, 0.1273], ["Zr", 0.3162, 0.8832, 0.7575], ["O", 0.7709, 0.9955, 0.6527], ["Zr", 0.9314, 0.453, 0.6231], ["Zr", 0.4416, 0.1029, 0.5441], ["O", 0.8919, 0.9865, 0.5766], ["O", 0.3381, 0.2185, 0.8955], ["O", 0.2692, 0.3603, 0.706], ["O", 0.9049, 0.178, 0.5095], ["O", 0.0391, 0.9305, 0.6566], ["Zr", 0.0849, 0.3112, 0.7346], ["Nb", 0.6041, 0.9316, 0.3881], ["O", 0.1137, 0.6371, 0.6139], ["O", 0.3621, 0.9995, 0.8223], ["O", 0.9747, 0.9794, 0.7672], ["O", 0.0108, 0.3431, 0.6637], ["Nb", 0.0023, 0.1035, 0.836], ["O", 0.7155, 0.2357, 0.277], ["Zr", 0.5938, 0.2242, 0.6838], ["O", 0.7689, 0.3868, 0.6697], ["O", 0.0763, 0.0245, 0.5056], ["O", 0.6046, 0.6707, 0.5654], ["Nb", 0.1844, 0.057, 0.4416], ["Zr", 0.5111, 0.726, 0.5007], ["O", 0.07, 0.4367, 0.5557], ["Zr", 0.4767, 0.1957, 0.8628], ["O", 0.7592, 0.7678, 0.6526], ["O", 0.904, 0.3914, 0.4597], ["Zr", 0.4299, 0.9132, 0.6474], ["O", 0.5696, 0.5992, 0.7269], ["O", 0.1583, 0.241, 0.7966], ["O", 0.1271, 0.6605, 0.3858], ["O", 0.5661, 0.5112, 0.3963], ["Nb", 0.8186, 0.2827, 0.5197], ["O", 0.6894, 0.237, 0.818], ["O", 0.9204, 0.1968, 0.7865], ["Nb", 0.9275, 0.161, 0.6269], ["O", 0.4212, 0.8852, 0.3837], ["O", 0.326, 0.5954, 0.5446], ["O", 0.8467, 0.6703, 0.8396], ["O", 0.9137, 0.1953, 0.3395], ["O", 0.3641, 0.4145, 0.5939], ["O", 0.3406, 0.8798, 0.5771], ["O", 0.8254, 0.2317, 0.5981], ["Nb", 0.7913, 0.2544, 0.3419], ["O", 0.5037, 0.3063, 0.532], ["O", 0.2031, 0.4714, 0.8714], ["O", 0.5012, 0.5354, 0.4898], ["O", 0.9748, 0.5116, 0.8533], ["O", 0.5261, 0.3535, 0.7034], ["Nb", 0.151, 0.5665, 0.8328], ["O", 0.9124, 0.626, 0.658], ["O", 0.3089, 0.0082, 0.481], ["Nb", 0.967, 0.5539, 0.4213], ["O", 0.8, 0.7973, 0.3644], ["O", 0.1609, 0.9199, 0.3996], ["O", 0.6709, 0.9034, 0.5263], ["Nb", 0.7224, 0.1114, 0.7879], ["O", 0.1099, 0.4823, 0.7674], ["Zr", 0.723, 0.5592, 0.6946], ["O", 0.2379, 0.3381, 0.4921], ["O", 0.7957, 0.0238, 0.8487], ["O", 0.2307, 0.8395, 0.6809], ["O", 0.7078, 0.8837, 0.7479], ["Zr", 0.5038, 0.7351, 0.7708], ["Nb", 0.4241, 0.4178, 0.7452], ["O", 0.9844, 0.1221, 0.6933], ["O", 0.0164, 0.0504, 0.4176], ["O", 0.0921, 0.2067, 0.8901], ["O", 0.8781, 0.4365, 0.3616], ["O", 0.5684, 0.759, 0.4238], ["Zr", 0.8784, 0.9989, 0.4882], ["O", 0.1123, 0.796, 0.7808], ["O", 0.8359, 0.4361, 0.5568], ["O", 0.6303, 0.3826, 0.8799], ["Nb", 0.8525, 0.915, 0.7072], ["O", 0.6801, 0.9309, 0.3273], ["O", 0.5106, 0.0589, 0.9026], ["O", 0.4416, 0.0435, 0.7122], ["O", 0.3141, 0.2246, 0.4153], ["O", 0.4227, 0.315, 0.8037], ["O", 0.466, 0.5148, 0.8909], ["O", 0.1008, 0.217, 0.5923], ["O", 0.7066, 0.1487, 0.7203], ["O", 0.0148, 0.9478, 0.8559], ["O", 0.637, 0.167, 0.5112], ["O", 0.0999, 0.6728, 0.4815], ["Nb", 0.6961, 0.8444, 0.5981], ["O", 0.0818, 0.8336, 0.5735], ["Zr", 0.8982, 0.0106, 0.3531], ["Zr", 0.1057, 0.0261, 0.5835], ["O", 0.5498, 0.9472, 0.7986], ["O", 0.4248, 0.7993, 0.7147], ["Zr", 0.4283, 0.8877, 0.8675], ["O", 0.3723, 0.788, 0.4848], ["O", 0.2293, 0.7365, 0.8882], ["O", 0.6377, 0.4917, 0.6189], ["O", 0.7466, 0.4831, 0.7611], ["O", 0.2988, 0.1119, 0.5862], ["O", 0.6578, 0.1316, 0.3851], ["O", 0.5341, 0.8285, 0.6182], ["O", 0.0136, 0.0126, 0.2993], ["Zr", 0.7841, 0.4663, 0.8328], ["Nb", 0.0708, 0.783, 0.6422], ["Nb", 0.2094, 0.3942, 0.553], ["O", 0.8572, 0.7507, 0.7362], ["O", 0.5331, 0.7677, 0.8557], ["Zr", 0.2995, 0.3526, 0.8607], ["Zr", 0.2114, 0.6888, 0.5441], ["O", 0.7837, 0.7864, 0.4766], ["O", 0.3074, 0.4884, 0.4023], ["Nb", 0.9674, 0.815, 0.8009], ["Nb", 0.3924, 0.4181, 0.4308], ["Nb", 0.5299, 0.4652, 0.5644], ["O", 0.7765, 0.0049, 0.4234], ["O", 0.3169, 0.7328, 0.8032], ["O", 0.5357, 0.1111, 0.6179], ["O", 0.5474, 0.9885, 0.2494], ["Nb", 0.7188, 0.683, 0.4169], ["O", 0.8472, 0.6176, 0.4253], ["Zr", 0.2608, 0.8223, 0.4287], ["O", 0.3842, 0.5293, 0.7912], ["H", 0.0715, 0.9951, 0.278], ["H", 0.5846, 0.9436, 0.2702], ["H", 0.6478, 0.1449, 0.2625], ["H", 0.5633, 0.9738, 0.2139], ["H", 0.1759, 0.731, 0.9179], ["H", 0.5414, 0.4995, 0.8965], ["H", 0.735, 0.9345, 0.8626], ["H", 0.5107, 0.6813, 0.8733]]}, "definitions": "The barrier for holes is the channel's valence edge less the insulator's, and that for electrons is the insulator's conduction edge less the channel's. By our own rule, the glass's valence edge passes over one filled level for every 20 anions, which in oxides usually puts it 0.2 to 0.7 eV under the highest, and with nitrogen can put it further. Its conduction edge passes over up to as many empty levels that are spread over fewer than ten atoms.", "run_times": ["r²SCAN and HSE06 on the channel in our DFT code, 2 runs (3 to 12 atoms): 24 to 45 s each on 16 vCPUs (AMD EPYC, Intel Xeon).", "melt, quench and vibrations of the glass with PET-MAD, 6 runs (104 atoms): 1,375 to 3,407 s each on 4 vCPUs (AMD EPYC).", "r²SCAN relaxation of the glass in our DFT code, 6 runs (104 atoms): 131 to 710 s each on 16 vCPUs (AMD EPYC, Intel Xeon).", "levels of the glass in our DFT code, once with HSE06 and twice with dielectric-dependent PBE0, 6 runs (104 atoms): 234 to 483 s each on 16 vCPUs (AMD EPYC, Intel Xeon).", "melt and quench of the film with PET-MAD, 16 runs (129 atoms): 1,500 to 3,827 s each on 4 vCPUs (AMD EPYC, Intel Xeon).", "relaxation of the sheet on the film with PET-MAD and D3, 16 runs (165 atoms): 243 to 749 s each on 4 vCPUs (AMD EPYC, Intel Xeon).", "r²SCAN+rVV10 relaxation of the stack in our DFT code, 16 runs (165 atoms): 70 to 288 s each on 16 vCPUs (AMD EPYC, Intel Xeon)."]}